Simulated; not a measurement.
{"formula": "SrGeO3", "space_group": "Pm-3m", "property": "the electronic and static permittivities, Born charges and optical vibrations at Γ", "method": {"name": "the dielectric response, starting from the crystal as relaxed in B3LYP", "program": "our DFT code", "run_in": "B3LYP", "by_quantity": ["birefringence: B3LYP, of the electrons alone, at long wavelengths; in size", "refractive index: B3LYP, of the electrons alone, at long wavelengths"], "in_general": "Perturbation theory gives the electronic permittivity and, except in most magnets, the Born charges. Where it can't take the ground state's functional, another stands in. Harmonic vibrations give the ions' part. Against measurements, r²SCAN's electronic permittivity was typically 5% off (HSE06's 2%), at worst 31% high or 66% low, and the top frequency 3%. Across 120 crystals, r²SCAN's static permittivity was typically 4% off below 20, and 21% above. Our DFT code gives the electrons' response and force constants. A repeat uses VASP. Our own scripts take slopes where runs give only forces or Berry phases, impose symmetry and sum rules, find the modes, and apply Gonze and Lee's formulas.", "caveats": ["Those differ slightly, which adds to the error of any difference between the runs, and can by itself fail a check."]}, "caution": "Some of these results are doubtful; see the notes after them.", "values": {"electronic_permittivity": 4.16, "static_permittivity": 25.3, "refractive_index": 2.04, "birefringence": 0, "lowest_optical_vibration_at_Γ_in_cm⁻¹": 170, "highest_vibration_at_Γ_without_the_longitudinal_shift_in_cm⁻¹": 584, "highest_vibration_at_Γ_with_the_longitudinal_shift_in_cm⁻¹": 720}, "structure": {"cell": {"a": 3.835}, "sites": [["Sr", "1a", 0, 0, 0], ["Ge", "1b", 0.5, 0.5, 0.5], ["O", "3c", 0, 0.5, 0.5]], "relaxed_in": "B3LYP", "starting_structure": "a measured one from the Crystallography Open Database"}, "notes_on_the_results": {"notes": ["Our DFT code calculated the response to a field and the vibrations at Γ by perturbation theory in B3LYP, for the relaxed crystal. The field's k-mesh was a little too coarse. So the response is corrected by two thirds of the change that r²SCAN shows from that mesh to a converged one, since HSE06's electronic permittivity changed by about that share in our tests. Uncorrected, its mean is 4.08.", "Electronic permittivity ε∞, with the ions held: 4.16. Well below the gap and above the vibrations, the mean gives a refractive index of 2.040.", "Born charges in e, as means over directions: Sr +2.55, Ge +4.64, O −2.40 (principal values −3.65, −1.77 and −1.77).", "Static permittivity, with the ions free and the cell held: 25.3. Of the 21.1 that the ions add to the mean, 14.4 comes from the vibration at 249 cm⁻¹ (kinetic energy 57% O and 43% Ge) and 5.73 from that at 170 cm⁻¹ (58% Sr, 22% O and 21% Ge). The polar vibrations' mean frequency, weighted by what each adds and taken over inverse squares, is 221 cm⁻¹.", "Optical vibrations at Γ, without the longitudinal shift, in cm⁻¹: 170* (×3), 249* (×3), 280 (×3), 584* (×3). Those marked * are infrared-active. The lowest one's kinetic energy is 58% Sr, 22% O and 21% Ge, and the highest one's 98% O. With the field that a long polar wave brings, the highest frequency in any direction is 720 cm⁻¹, and that vibration's kinetic energy is 86% O and 12% Ge."], "on_the_method": {"caveats": ["Our DFT code calculated the response to a field and the vibrations at Γ by perturbation theory in B3LYP, for the relaxed crystal. The field's k-mesh was a little too coarse. So the response is corrected by two thirds of the change that r²SCAN shows from that mesh to a converged one, since HSE06's electronic permittivity changed by about that share in our tests."]}}, "run_times": {"this_calculation": ["Our DFT code, B3LYP DFPT Γ-point phonons with their ground state (5 atoms, 500 k-points): 2.2 min on 16 vCPUs (AMD EPYC).", "Our DFT code, B3LYP single point (5 atoms, 128 k-points): 4 s on 16 vCPUs (AMD EPYC).", "Our DFT code, B3LYP DFPT permittivity and Born charges with their ground state (5 atoms, 128 k-points): 20 s on 16 vCPUs (AMD EPYC).", "Our DFT code, r²SCAN DFPT permittivity and Born charges with their ground state (5 atoms, 128 k-points): 8 s on 4 vCPUs (AMD EPYC).", "Our DFT code, r²SCAN DFPT permittivity and Born charges with their ground state (5 atoms, 500 k-points, 500-point k-mesh for the density and further k-points of its own for the field's response): 29 s on 4 vCPUs (AMD EPYC).", "Together these used 44 vCPU-minutes."]}}